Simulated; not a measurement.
{"formula": "TaNi3", "space_group": "Pmmn", "property": "phonon spectrum", "method": {"name": "harmonic phonons by finite displacements in r²SCAN", "program": "The DFT code for the forces and phonopy 4.13 for the interpolation, with our own scripts for the force constants and sums", "known_error": "In our tests on crystals that r²SCAN makes metals without moments, the entropy at 298 K was typically 2% from the measured one and at worst 13% too low (13 crystals), the highest optical frequency at Γ, without any longitudinal shift, typically 4% and at worst 14% (14), and the zone's boundary wasn't tested."}, "notes": ["The force constants are from frozen waves at 8 distinct wavevectors, on a superlattice that is at least 8 Å across.", "The electrons are smeared by 0.15 eV, which weakens any anomaly that comes from the Fermi surface.", "On a superlattice under 10 Å across the displacements may be off by 5% or more, since it has few of the long waves on which they rest.", "The sums over the modes are given whether or not the crystal survives to each temperature, and leave out anharmonicity, thermal expansion and the electrons' part.", "The k-points can move a metal's low modes far: in our tests a denser mesh raised one by half in one metal, and made a large imaginary one real in another.", "An instability that the Fermi surface causes between the calculated wavevectors could be missed, as could a weak one to a uniform strain.", "The Debye temperature is that of a Debye spectrum with the same mean frequency, and can lie far from the usual one, which rests on the sound waves.", "The dispersion's lines are in the reciprocal axes of the conventional cell, and run from Γ up to the wave that doubles the primitive cell. A point with * is interpolated, which is least sure for the lowest branches, and can make a real mode imaginary. On a superlattice under 10 Å across, a low mode with * can be off by half or more, as one was in our test of HfVGe.", "Wavevectors q are in the reciprocal axes of the conventional cell.", "The values leave out spin–orbit coupling."], "structure": {"origin_choice": 2, "cell": {"a": 4.206, "b": 5.06, "c": 4.506}, "sites": [["Ta", "2a", 0.25, 0.25, 0.1506], ["Ni", "2b", 0.25, 0.75, 0.1817], ["Ni", "4e", 0.25, 0.0006, 0.6582]], "relaxed_in": "r²SCAN", "starting_structure": "a measured one from the Crystallography Open Database"}, "values": {"has_imaginary_modes": false, "highest_frequency_cm-1": 287, "optical_frequencies_at_gamma_cm-1": [111, 115, 120, 149, 176, 178, 181, 181, 186, 188, 188, 225, 234, 235, 238, 245, 247, 247, 262, 268, 268], "frequencies_at_zone_boundary_cm-1": {"q = (0, 1/2, 0)": [71, 71, 88, 88, 143, 143, 166, 166, 172, 172, 197, 197, 209, 209, 209, 209, 222, 222, 244, 244, 250, 250, 260, 260], "q = (0, 0, 1/2)": [80, 88, 91, 98, 100, 150, 150, 156, 157, 177, 186, 188, 190, 200, 221, 223, 232, 232, 234, 240, 260, 262, 268, 271], "q = (1/2, 0, 0)": [81, 81, 88, 88, 134, 134, 168, 168, 169, 169, 187, 187, 193, 193, 209, 209, 217, 217, 247, 247, 264, 264, 276, 276], "q = (0, 1/2, 1/2)": [98, 98, 118, 118, 132, 132, 150, 150, 183, 183, 198, 198, 204, 204, 215, 215, 225, 225, 247, 247, 247, 247, 258, 258], "q = (1/2, 0, 1/2)": [106, 106, 117, 117, 135, 135, 149, 149, 170, 170, 185, 185, 192, 192, 199, 199, 214, 214, 245, 245, 271, 271, 277, 277], "q = (1/2, 1/2, 0)": [107, 107, 114, 114, 144, 144, 156, 156, 180, 180, 188, 188, 204, 204, 211, 211, 217, 217, 244, 244, 257, 257, 268, 268], "q = (1/2, 1/2, 1/2)": [122, 122, 127, 127, 134, 134, 178, 178, 179, 179, 183, 183, 191, 191, 201, 201, 224, 224, 239, 239, 252, 252, 287, 287]}, "dispersion_cm-1": {"(ζ, 0, 0)": {"ζ = 0": [0, 0, 0, 111, 115, 120, 149, 176, 178, 181, 181, 186, 188, 188, 225, 234, 235, 238, 245, 247, 247, 262, 268, 268], "ζ = 1/8*": [23, 24, 55, 113, 113, 118, 150, 176, 176, 176, 182, 184, 188, 190, 220, 225, 238, 241, 245, 245, 254, 259, 269, 270], "ζ = 1/4*": [44, 47, 104, 106, 113, 120, 154, 170, 172, 176, 180, 182, 191, 194, 210, 211, 239, 242, 246, 249, 250, 262, 270, 275], "ζ = 3/8*": [63, 69, 95, 103, 127, 133, 161, 168, 171, 175, 180, 186, 191, 198, 199, 205, 229, 232, 246, 247, 258, 265, 273, 277], "ζ = 1/2": [81, 81, 88, 88, 134, 134, 168, 168, 169, 169, 187, 187, 193, 193, 209, 209, 217, 217, 247, 247, 264, 264, 276, 276]}, "(0, ζ, 0)": {"ζ = 0": [0, 0, 0, 111, 115, 120, 149, 176, 178, 181, 181, 186, 188, 188, 225, 234, 235, 238, 245, 247, 247, 262, 268, 268], "ζ = 1/8*": [17, 22, 48, 108, 119, 119, 153, 173, 173, 179, 183, 185, 192, 192, 223, 233, 236, 238, 242, 248, 248, 261, 266, 267], "ζ = 1/4*": [35, 45, 91, 100, 116, 131, 166, 167, 170, 175, 181, 187, 198, 200, 219, 226, 234, 238, 240, 247, 248, 258, 260, 265], "ζ = 3/8*": [53, 67, 88, 103, 128, 141, 164, 169, 170, 177, 183, 192, 203, 208, 214, 217, 222, 233, 244, 245, 245, 254, 259, 262], "ζ = 1/2": [71, 71, 88, 88, 143, 143, 166, 166, 172, 172, 197, 197, 209, 209, 209, 209, 222, 222, 244, 244, 250, 250, 260, 260]}, "(0, 0, ζ)": {"ζ = 0": [0, 0, 0, 111, 115, 120, 149, 176, 178, 181, 181, 186, 188, 188, 225, 234, 235, 238, 245, 247, 247, 262, 268, 268], "ζ = 1/8*": [24, 25, 52, 110, 114, 118, 148, 176, 177, 178, 179, 182, 188, 194, 226, 234, 234, 237, 241, 244, 254, 262, 267, 269], "ζ = 1/4*": [47, 49, 98, 109, 111, 112, 147, 165, 174, 177, 181, 184, 187, 198, 229, 230, 231, 234, 240, 241, 258, 261, 267, 270], "ζ = 3/8*": [68, 71, 103, 104, 104, 135, 150, 155, 165, 177, 183, 187, 189, 200, 224, 225, 231, 234, 236, 240, 260, 261, 268, 271], "ζ = 1/2": [80, 88, 91, 98, 100, 150, 150, 156, 157, 177, 186, 188, 190, 200, 221, 223, 232, 232, 234, 240, 260, 262, 268, 271]}}, "density_of_states": {"bin_width_cm-1": 20, "percent_of_modes": [0, 0, 1, 2, 4, 10, 7, 4, 14, 15, 11, 10, 12, 11, 1]}, "mean_frequency_cm-1": 188, "mean_frequency_by_element_cm-1": {"Ta": 133, "Ni": 206}, "debye_temperature_of_the_mean_frequency_K": 360, "widest_gap_cm-1": 0, "zero_point_energy_meV_per_atom": 34.9, "vibrational_free_energy_meV_per_atom": {"50 K": 35, "100 K": 32, "200 K": 17, "298 K": -9, "600 K": -131, "1000 K": -352}, "vibrational_entropy_J_per_K_mol_atoms": {"50 K": 1.8, "100 K": 8.2, "200 K": 20.8, "298 K": 29.7, "600 K": 46.5, "1000 K": 59.1}, "isochoric_heat_capacity_J_per_K_mol_atoms": {"50 K": 4.8, "100 K": 14.1, "200 K": 21.3, "298 K": 23.2, "600 K": 24.5, "1000 K": 24.8}, "isochoric_specific_heat_at_298_K_J_per_g_K": 0.26, "mean_on_site_force_constant_N_per_m": {"Ta": 210, "Ni": 155}, "rms_displacement_along_one_axis_at_298_K_Å": {"Ta": 0.059, "Ni": 0.066}, "rms_displacement_along_one_axis_at_0_K_Å": {"Ta": 0.028, "Ni": 0.039}, "rms_displacement_by_axis_at_298_K_Å": {"Ta": {"a": 0.059, "b": 0.058, "c": 0.058}, "Ni": {"a": 0.067, "b": 0.065, "c": 0.066}}}, "ground_state": {"method": "r²SCAN", "program": "dft", "energy_above_hull_meV_per_atom": 0, "magnetic_order": "none"}, "notes_on_the_results": {"notes": ["The zone's boundary is listed only where a wave doubles the cell. The softest mode there has 60% of its kinetic energy on Ta and 40% on Ni, and moves the atoms mostly along a. Ta moves furthest.", "The spectrum has no gap wider than 6 cm⁻¹."]}, "run_times": {"this_property": ["r²SCAN single point (8 atoms, 960 k-points): 20 s on 4 vCPUs (AMD EPYC).", "r²SCAN single point, 34 runs: from 17 s (8 atoms, 960 k-points) to 67 s (16 atoms, 480 k-points) on 16 vCPUs, summing to 25 min.", "phonopy, phonon spectrum and thermal properties from given force constants (8 atoms): 1 s on 4 vCPUs (Intel Xeon).", "phonopy, phonon density of states from given force constants (8 atoms): 1 s on 4 vCPUs (Intel Xeon).", "phonopy, phonon dispersion from given force constants (8 atoms): 1 s on 4 vCPUs (Intel Xeon).", "Together these used 6.7 vCPU-hours."]}}